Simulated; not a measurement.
{"formula": "TaWMoCr", "space_group": "F-43m", "property": "Bader charges", "method": {"name": "r²SCAN, with Bader's analysis of the density", "program": "our DFT code", "known_error": "In our tests on over 100 crystals, our DFT code's and VASP's mean charges of an element differed by 0.01 e in the median, and by about 0.3 e at most, in perchlorates, where our DFT code's match a calculation with all the electrons."}, "notes": ["A Bader charge is not an oxidation state: in a salt it's usually smaller, and in an alloy it also counts how the atoms share the space.", "Our own script averages the atoms' charges, and gives any maximum of the density on a bond between two like atoms of a non-metal or metalloid to those atoms.", "Electrons between the atoms, as in an electride, count as an atom's unless the density has a maximum there.", "The values leave out spin–orbit coupling.", "The remaining notes are on the crystal's structure and ground state.", "r²SCAN puts the magnetic metals Cr, Fe and Co too low in energy beside many of their compounds, so one that has been made can seem unstable, most of all where that element is among its competing phases."], "structure": {"cell": {"a": 6.239}, "sites": [["Ta", "4a", 0, 0, 0], ["W", "4b", 0.5, 0.5, 0.5], ["Mo", "4c", 0.25, 0.25, 0.25], ["Cr", "4d", 0.75, 0.75, 0.75]], "relaxed_in": "r²SCAN", "starting_structure": "a calculated one from the Alexandria database"}, "values": {"mean_charges_e": {"Ta": 0.65, "W": -0.38, "Mo": -0.37, "Cr": 0.11}, "mean_basin_volumes_Å3": {"Ta": 14.7, "W": 17.8, "Mo": 16.1, "Cr": 12.0}}, "ground_state": {"method": "r²SCAN", "program": "our DFT code", "energy_above_hull_meV_per_atom": 133, "magnetic_order": "none"}, "run_times": {"this_property": ["Our DFT code, r²SCAN single point with Bader charges (4 atoms, 15×15×15 k-mesh): 19 s on 4 vCPUs (AMD EPYC)."]}}